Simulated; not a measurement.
{"what": "the N 1s, Si 2p and O 1s XPS lines at a defect", "defect": "one of the stack's own Si–Si bonds", "passivant": "NH", "place": "1.9 Å into the Si from interface 1, Si(001) under SiO₂", "stack": "SiO₂ on Si(001) (model 2)", "series": ["XPS lines: the passivants of one bond (at Si5–Si120, one of the stack's own Si–Si bonds) in a stack of SiO₂ on Si(001) (model 2), by the passivant"], "model": "The clean cell has 257 atoms and is 12.2 × 12.2 Å in the plane. It repeats 18 Å of Si and 12 Å of amorphous SiO₂, with no vacuum. In the plane the Si has r²SCAN's lattice constant (a = 5.444 Å). The film is one small, fully bonded network of about 2.2 g/cm³, which stands in for the glass. The channel's atoms with one, two and three bonds to O number 5, 4 and 3 at interface 1, and 3, 4 and 5 at interface 2. The cell is one of 48 networks that were annealed by switching bonds under a model of springs, with six H atoms on chosen sorts of site. The learned potential PET-MAD relaxed the lowest, and r²SCAN chose among eight for a low energy, a clean gap, a small field in the channel and a usual density. The cell was aged until 47 anneals and pushes with PET-MAD proposed nothing that r²SCAN put 0.01 eV lower. r²SCAN then relaxed its atoms and its period. A real interface has many local structures, and this is only one.", "method": "XPS binding energies by ΔSCF in VASP 6.6.1, with plane waves to 420 eV and PAW potentials, in the screened hybrid HSE06, the meta-GGA r²SCAN and the GGA PBEsol, each self-consistent. A binding energy is the total energy with one core electron taken from one atom, less the ground state's, with the atoms held. The valence electrons relax about the hole. The hole is spherical and has no spin, and the other core electrons are frozen, so there are no multiplets, spin–orbit splittings, satellites or widths. The structures were relaxed beforehand in our DFT code's HSE06. The runs have the one k-point (¼, ¼, ¼). The electron leaves the cell, and the hole's periodic images are removed by this study's own solution of Komsa and Pasquarello's model, with the layers' calculated optical permittivities. That leaves a lone hole at its nearest interface, with the thick layer on each side going on for ever, and with any layer of under 8.5 Å between them as it is. No layer has free carriers. The defect has the lowest form that a search found near its site, from starts that were built by rule or proposed by learned potentials. It's named as it was built, and its bonds show what it became. Only a few of the added and near atoms have a hole. Most near ones were picked for a bond to an added atom or for the largest change of their potential in our DFT code, so they aren't typical. Each charge has the spin that a search for lower electronic states found in our DFT code, and keeps it with the hole. Of the charges that stayed at the defect, those given are up to three that HSE06 has lowest as the Fermi level crosses the gap of Si, with the one at its top, and the neutral one of a bare O vacancy. None under −4 was tried, and those over +4 only for some impurities and added protons. The defect's own images are removed by that model too, with static permittivities, and its cell is lined up with the clean stack at the far atoms. The PAW files are H, N, O and Si_GW. VASP's warning from BRMIX comes once, as a charged cell's run starts from neutral atoms' densities, and is harmless there. Where mixing didn't settle, a run went on by direct minimisation, and any error from FEXCP is that first try's.", "known_errors": "Against measurements, this study's HSE06 values (r²SCAN's at metals) were off on average by 0.32 eV (28.4%) in 55 shifts of atoms at interfaces or defects (with the right sign in 50 of the 51 of 0.3 eV or more), 0.33 eV (12.1%) in 16 shifts between layers (with the right sign in 16 of the 16 of 0.3 eV or more) and 0.42 eV (42% of a typical shift of 1 eV) in 38 lines counted from another element's or from a metal's Fermi level. Our marks are 25% with nine right signs in ten for each of the first two groups, and 0.5 eV for the third. By those, the first misses. Without GeO₂'s values, whose miss led us to change Ge's PAW file, the first group was 0.29 eV (26.6%) off, and the first misses. 49 more measured values have no calculated one. A measured peak's assignment to a bonding is itself often inferred, and some were measured on another shell, as Ga's and Ge's 3d. Of the shifts in the first two groups, Si's 36 were 0.20 eV (10.8%) off; O's 12 were 0.50 eV (32.1%) off. As a test of the frozen core, HSE06's shifts between gas molecules were set against all-electron ΔSCF in PySCF: N 1s was, on average over 5 shifts, 0.07 eV (2%) off; Si 2p was, on average over 5 shifts, 0.26 eV (12%) too large; O 1s was, on average over 15 shifts, 0.02 eV (1%) off. In r²SCAN, a cell of twice the area moved six shifts in three clean stacks by up to 0.04 eV (4% of a shift of 1 eV), and a 4 × 4 mesh of k-points by up to 0.01. A shift between two layers includes this model's interface dipole. Its error can only be judged from the band offsets, which have the functional's own error too. In our DFT code's HSE06 its barrier for holes from Si into amorphous SiO₂, as a mean over its interfaces, is 0.73 eV (16%) under the median of 4 laboratories' measurements. Over this study's defects the size checks average 0.02, 0.03 and 0.07 eV at charges 0, ±1 and ±2 (about 9, 3 and 6% of the initial-state changes), though far-reaching forms have none. At ±3 and ±4, where few have one, the correction for the defect's images averages 0.4 eV (25%). No higher charge has one, so those are the least sure. ", "conventions": "A shift is positive where the binding energy is higher, and counts from a layer's mean line in the clean stack: Si 2p from that of the Si and O 1s from that of the amorphous SiO₂. A mean line is that of the layer's regular inner atoms, with their mean initial state and the mean screening of up to three of them. A shift's initial-state part is that of the core's Kohn–Sham level in the ground state, and its final-state part is the rest, which comes from how the hole is screened. Each binding energy is calculated as a difference from the same line in a gas, and put on an absolute scale by the measured N 1s at 405.56 eV in NH₃ (as given in Huang, J. Chem. Theory Comput., 20, 7990, 2024), Si 2p at 107.3 eV in SiH₄ (as given in Ozaki, arXiv:1607.05544, 2016) and O 1s at 539.9 eV in H₂O (as given in Huang, J. Chem. Theory Comput., 20, 7990, 2024). A shift uses no measured value. The valence edge of Si is its bulk's, at the layer's middle in the clean stack, in each functional's own bands, and a crystal's includes spin–orbit coupling. Its distance from this cell's last filled level is our DFT code's, with r²SCAN's for PBEsol. A measurement from the Fermi level is higher by that level's height over the edge. An IAO charge is an atom's charge in our DFT code's intrinsic atomic orbitals, in HSE06, without the hole. Atoms keep their numbers in the clean stack. A depth counts from the plane that divides two layers, which an interface's own atoms can lie on either side of. Both interfaces are Si(001) under SiO₂. Added atoms follow the last. A change is an atom's binding energy with the defect, less its own in the clean stack. Places in Å count from the defect's centre, with z across the layers.", "mean_lines_of_the_clean_stack": [{"line": "Si 2p", "layer": "Si", "inner_atoms": 90, "of_which_a_hole_counts_in_the_mean": 1, "shift_eV": "the zero", "Si 2p binding energy from the valence edge of Si, eV": {"HSE06": 99.14, "r²SCAN": 99.29, "PBEsol": 99.61}, "standard_deviation_of_their_initial_state_shifts_in_PBEsol_eV": 0.09, "slope_of_the_layer's_initial_state_shifts_along_z_in_PBEsol_eV_per_nm": -0.01, "part of the line that is screening by the other layers, in the continuum model, eV": 0.02}, {"line": "Si 2p", "layer": "amorphous SiO₂", "inner_atoms": 15, "of_which_a_hole_counts_in_the_mean": 3, "shift_eV": {"HSE06": 4.08, "r²SCAN": 4.19, "PBEsol": 3.8}, "Si 2p binding energy from the valence edge of Si, eV": {"HSE06": 103.22, "r²SCAN": 103.48, "PBEsol": 103.42}, "standard_deviation_of_their_initial_state_shifts_in_PBEsol_eV": 0.16, "slope_of_the_layer's_initial_state_shifts_along_z_in_PBEsol_eV_per_nm": 0.08, "part of the line that is screening by the other layers, in the continuum model, eV": -0.25}, {"line": "O 1s", "layer": "amorphous SiO₂", "inner_atoms": 32, "of_which_a_hole_counts_in_the_mean": 3, "shift_eV": "the zero", "O 1s binding energy from the valence edge of Si, eV": {"HSE06": 532.24, "r²SCAN": 532.57, "PBEsol": 532.74}, "standard_deviation_of_their_initial_state_shifts_in_PBEsol_eV": 0.11, "slope_of_the_layer's_initial_state_shifts_along_z_in_PBEsol_eV_per_nm": 0.08, "part of the line that is screening by the other layers, in the continuum model, eV": -0.23}], "the_same_atoms_in_the_clean_stack": [{"atom": "Si120", "place": "2.6 Å into the Si from interface 1", "bonds_angstrom": {"O256": 1.694, "Si109": 2.358, "Si107": 2.373, "Si5": 2.438}, "iao_charge": 0.48, "Si 2p shift, eV": {"HSE06": 1.04, "r²SCAN": 1.03, "PBEsol": 0.9}, "parts_of_PBEsol's_shift_eV": {"initial_state": 0.67, "final_state": 0.23}}, {"atom": "Si5", "place": "1.3 Å into the Si from interface 1", "bonds_angstrom": {"O226": 1.615, "O238": 1.634, "Si111": 2.421, "Si120": 2.438}, "iao_charge": 1.03, "Si 2p shift, eV": {"HSE06": 1.71, "r²SCAN": 1.74, "PBEsol": 1.54}, "parts_of_PBEsol's_shift_eV": {"initial_state": 0.9, "final_state": 0.64}}, {"atom": "O215", "place": "1.0 Å into the amorphous SiO₂ from interface 1", "bonds_angstrom": {"Si153": 1.621, "Si133": 1.645}, "bond_angles_degrees": [132], "iao_charge": -0.91, "O 1s shift, eV": {"HSE06": -0.48, "r²SCAN": -0.49, "PBEsol": -0.5}, "parts_of_PBEsol's_shift_eV": {"initial_state": 0.16, "final_state": -0.66}}], "with_the_defect": [{"charge": "0", "net_spin_moment_mu_B": 0, "Fermi levels at which our DFT code's HSE06 has it lowest of the charges that stayed at the defect, in eV over the valence edge of Si where that layer comes nearest, in a gap of 1.13 eV": [0.0, 1.13], "place": "1.4 Å into the Si from interface 1", "new_bonds_angstrom": {"Si5–N258": 1.7, "Si120–N258": 1.7, "N258–H259": 1.02}, "broken_bonds_angstrom": {"Si5–Si120": 3.17}, "atoms_with_a_hole": [{"atom": "N258", "which": "added", "place": "1.3 Å into the Si from interface 1", "bonds_angstrom": {"H259": 1.015, "Si120": 1.699, "Si5": 1.702}, "bond_angles_degrees": [111, 112, 137], "iao_charge": -1.06, "N 1s binding energy from the valence edge of Si, eV": {"HSE06": 397.03, "r²SCAN": 397.3, "PBEsol": 397.54}}, {"atom": "Si120", "which": "bonded to the added N", "place": "2.7 Å into the Si from interface 1", "bonds_angstrom": {"O256": 1.664, "N258": 1.699, "Si109": 2.349, "Si107": 2.367}, "iao_charge": 0.98, "Si 2p shift, eV": {"HSE06": 1.34, "r²SCAN": 1.39, "PBEsol": 1.21}, "parts_of_PBEsol's_shift_eV": {"initial_state": 0.61, "final_state": 0.6}, "change_eV": {"HSE06": 0.3, "r²SCAN": 0.36, "PBEsol": 0.31}, "parts_of_PBEsol's_change_eV": {"initial_state": -0.06, "final_state": 0.37}}, {"atom": "Si5", "which": "bonded to the added N", "place": "0.9 Å into the Si from interface 1", "bonds_angstrom": {"O226": 1.622, "O238": 1.624, "N258": 1.702, "Si111": 2.39}, "iao_charge": 1.38, "Si 2p shift, eV": {"HSE06": 2.06, "r²SCAN": 2.14, "PBEsol": 1.87}, "parts_of_PBEsol's_shift_eV": {"initial_state": 0.84, "final_state": 1.03}, "change_eV": {"HSE06": 0.34, "r²SCAN": 0.39, "PBEsol": 0.33}, "parts_of_PBEsol's_change_eV": {"initial_state": -0.06, "final_state": 0.39}}, {"atom": "O215", "which": "2.9 Å from the defect's centre", "place": "1.2 Å into the amorphous SiO₂ from interface 1", "bonds_angstrom": {"Si153": 1.636, "Si133": 1.659}, "bond_angles_degrees": [137], "iao_charge": -0.9, "O 1s shift, eV": {"HSE06": -0.35, "r²SCAN": -0.35, "PBEsol": -0.35}, "parts_of_PBEsol's_shift_eV": {"initial_state": 0.39, "final_state": -0.74}, "change_eV": {"HSE06": 0.13, "r²SCAN": 0.13, "PBEsol": 0.16}, "parts_of_PBEsol's_change_eV": {"initial_state": 0.23, "final_state": -0.07}}], "near_atoms_angstrom": {"N258": [-0.03, -0.02, 0.04], "H259": [-0.58, -0.19, 0.88], "Si5": [1.61, 0.2, 0.43], "Si120": [-1.01, 0.01, -1.35], "O226": [1.47, 0.88, 1.89], "O256": [-2.51, -0.41, -0.78], "O238": [2.36, -1.21, 0.74], "O215": [-1.2, 0.94, 2.52], "Si153": [0.26, 1.65, 2.63], "Si109": [0.02, -1.64, -2.67], "Si107": [-1.13, 2.14, -2.39], "Si111": [3.15, 1.31, -1.02], "O211": [0.07, 3.1, 1.96], "Si119": [0.77, -3.36, -1.24], "Si128": [2.69, -2.6, -0.09], "Si133": [-2.78, 1.42, 2.37], "O183": [-1.1, -3.68, 1.58], "Si115": [-4.0, -0.88, -1.37], "O234": [-3.79, 0.12, 2.49], "Si102": [3.72, -0.3, -2.66], "Si98": [-1.74, -2.25, -4.03], "Si96": [-2.9, 1.56, -3.88], "Si127": [5.22, 1.18, 0.24]}, "PBEsol's initial-state changes of the near atoms' lines, with no hole, eV": {"Si5 2p": -0.06, "Si120 2p": -0.06, "O226 1s": -0.07, "O256 1s": -0.09, "O238 1s": -0.08, "O215 1s": 0.23, "Si153 2p": 0.11, "Si109 2p": -0.12, "Si107 2p": -0.12, "Si111 2p": 0.06, "O211 1s": 0.06, "Si119 2p": 0.1, "Si128 2p": -0.04, "Si133 2p": 0.16, "O183 1s": 0.02, "Si115 2p": -0.2, "O234 1s": 0.06, "Si102 2p": 0.08, "Si98 2p": -0.04, "Si96 2p": -0.01, "Si127 2p": -0.01}}], "agreement_of_the_functionals_on_the_changes": {"margin": 0.1, "all methods": {"on_each_atom's_sign": {"agree": 3, "disagree": 0}, "on_each_pair's_order": {"agree": 2, "disagree": 0, "too_close_to_tell": 1}}, "r²SCAN against HSE06": {"on_each_atom's_sign": {"agree": 3, "disagree": 0}, "on_each_pair's_order": {"agree": 2, "disagree": 0, "too_close_to_tell": 1}, "mean_difference": 0.0367, "mean_absolute_difference_as_percent_of_the_mean_size": 14.3, "mean_absolute_difference_in_changes_between_atoms_as_percent_of_their_mean_size": 28.6}, "PBEsol against HSE06": {"on_each_atom's_sign": {"agree": 3, "disagree": 0}, "on_each_pair's_order": {"agree": 2, "disagree": 0, "too_close_to_tell": 1}, "mean_difference": 0.01, "mean_absolute_difference_as_percent_of_the_mean_size": 6.5, "mean_absolute_difference_in_changes_between_atoms_as_percent_of_their_mean_size": 19.0}}, "median minutes for one hole on 32 CPUs, with each functional starting from the last one's orbitals": {"PBEsol": 3.9, "r²SCAN": 3.8, "HSE06": 20.7}, "run_times": ["single points of the ground state in VASP, in PBEsol, then r²SCAN, then HSE06, 2 runs (257 to 259 atoms): 2,164 to 2,279 s each on 32 vCPUs (AMD EPYC).", "single points with a core hole in VASP, in PBEsol, then r²SCAN, then HSE06, 14 runs (257 to 259 atoms): 1,223 to 2,345 s each on 32 vCPUs (AMD EPYC, Intel Xeon)."]}